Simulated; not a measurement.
{"formula": "PbLaCoSbO6", "space_group": "Pc", "property": "Mössbauer parameters", "of": {"nucleus": "121Sb"}, "method": {"name": "r²SCAN", "program": "dft", "known_error": "In our tests its isomer shifts missed 16 measured ones by 0.5 mm/s on average, and its quadrupole couplings missed 83 measured ones of various elements, three of them Sb's, by 10% in the median."}, "notes": ["The parameters are for atoms at rest. Velocities are for the γ ray of 37.13 keV. They are calculated without the U, on the structure and in the magnetic order that r²SCAN+U gave. The coupling is eQVzz, for the ground level's tabulated quadrupole moment Q of −543 mb (Stone, IAEA, INDC(NDS)-0833, 2021).", "The hyperfine field rests on the calculated magnetic order, leaves out its orbital and dipolar parts, and isn't given as a value. At Sb in Pd₂MnSb it was 15% too large (Phys. Rev. C 13, OSTI 7362589).", "The isomer shift is against InSb, from the density at the nucleus by a straight line that is fitted to the measured shifts of 16 sites. In our tests that line put InSb itself at +0.47 mm/s, and not at zero. How well it ranks similar crystals hasn't been tested.", "Spin–orbit coupling is left out, which can move the gradients at and beside Pb and Sb. In our tests it moved some heavy elements' by next to nothing, and Bi's in Bi₂Se₃ by over half.", "The gradients are those of the magnetic state, whose order, uneven filling of the orbitals or slight distortion can give a site a gradient or an asymmetry that the structure's symmetry forbids.", "The remaining notes are on the crystal's structure and ground state.", "In our tests on oxides, the gap in r²SCAN with a U missed measured ones by 0.5 eV on average, and was about as often too wide as too narrow.", "r²SCAN+U can choose the wrong magnetic order, or give one to a crystal that really has none."], "caution": "The crystal's structure or ground state is in some doubt; see the notes after the results.", "structure": {"cell": {"a": 5.686, "b": 5.712, "c": 9.817, "beta": 125.41}, "sites": [["Pb", "2a", 0, 0.2308, 0], ["La", "2a", 0.4866, 0.29, 0.5015], ["Co", "2a", 0.2456, 0.2443, 0.7515], ["Sb", "2a", 0.7479, 0.2453, 0.2532], ["O", "2a", 0.0024, 0.4831, 0.7923], ["O", "2a", 0.0705, 0.0442, 0.2973], ["O", "2a", 0.4459, 0.4666, 0.2177], ["O", "2a", 0.5074, 0.0344, 0.7103], ["O", "2a", 0.5704, 0.2721, 0.0099], ["O", "2a", 0.9035, 0.2406, 0.4948]], "relaxed_in": "r²SCAN+U (U = 2.3 eV on Co)", "starting_structure": "a calculated one from the Alexandria database"}, "values": {"sites": {"Sb": {"isomer_shift_mm_per_s": 7.82, "quadrupole_coupling_mm_per_s": 0.33, "Vzz_1e21_V_per_m2": -0.75, "asymmetry": 0.65, "Vzz_axis": "at 37° to its shortest bond (to O)", "contact_hyperfine_field_T": null}}}, "ground_state": {"method": "r²SCAN+U", "program": "dft", "energy_above_hull_meV_per_atom": 13, "magnetic_order": "antiferromagnetic"}, "notes_on_the_results": {"notes": ["At Sb the calculation gives a contact hyperfine field of size 0.9 T.", "By Löwdin's projections, Sb's valence shell holds 0.98 s and 1.82 p electrons, of which the p orbital along the axis of Vzz holds 0.61 electrons, and the two across it 0.60 each on average. These counts move charge from anions to cations, so they compare only between sites with like neighbours, and to about 0.03 electron. In our tests an imbalance of under 0.2 electron followed the gradient poorly. In a few test crystals an s electron was worth about −19 mm/s of shift, and a p electron +1.", "The remaining notes are on the crystal's structure and ground state.", "The electrons with a U may settle in several states, and this is the lowest that a search found in this cell."]}, "run_times": {"this_property": ["r²SCAN single point, 3 runs (40 atoms, spin-polarised): from 66 s (16 k-points) to 3.7 min (75 k-points) on 16 vCPUs, summing to 7.1 min.", "r²SCAN single point with electric field gradients (40 atoms, 75 k-points, spin-polarised): 4.4 min on 16 vCPUs (Intel Xeon).", "Together these used 3.1 vCPU-hours."]}}